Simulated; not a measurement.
{"property": "adsorption energy", "adsorbate": "AsH3", "adsorbate_name": "arsine", "adsorbate_formula": "H3As", "surface": "θ-TaN(0001), with a full layer of NH in the places of the next N", "series": ["Adsorption of the hydrides of group 15 on θ-TaN(0001), with a full layer of NH in the places of the next N, changing the element", "Adsorption of AsH3 on NHx-ended nitrides, changing the nitride"], "definition": "The energy of the slab with one adsorbate, less those of the relaxed clean slab and the free adsorbate, so that a negative one means binding. It has no zero-point, thermal or spin–orbit term.", "method": "Plane-wave PAW DFT, with a dipole correction and Gaussian smearing of 0.2 eV, extrapolated to none. r²SCAN+rVV10 relaxed the slabs at a cutoff of 570 eV with a shifted 2×2 mesh, and their energies are single points with a shifted 3×3 mesh. rev-vdW-DF2 and vdW-DF2 each relaxed the lowest structure and its references again, with no search of its own (so a looser form may be lower in it) and with the slab scaled to its own lattice, at 510 eV (570 for vdW-DF2). The free adsorbate is in a box, at Γ with 0.01 eV of smearing. The DFT code's cutoffs are the middle of a smooth edge, and its single points have its search for lower electronic states. The slab's runs have no spin.", "slab": "The slab was cut from the bulk crystal, with 7 atomic layers, and Ta outermost on both sides. The lowest 3 are held at the bulk's places. Its cell has 48 Ta, 48 N and 12 H, and one adsorbate on one side, which is 1.12 per nm².", "search": "The learned potential PET-MAD with D3 and another learned potential proposed poses from 208 starts and 48 further moves. DFT took a few steps in 10 trials, and went on to relax 4. The search was for the whole molecule, and didn't look for its reactions, whose products may lie much lower. Starts were put in contact, so a barrier may lie between the gas and a structure here.", "known_errors": "This sort of face wasn't checked against measurements. On others r²SCAN+rVV10 mostly bound small adsorbates too strongly, with mean errors of 23% for atoms, radicals and CO on bare metals, 31% for other molecules there and 41% on bare conducting compounds. Against the RPA on its own structures, on Cu, Ru, Mo and TiN, r²SCAN+rVV10 bound molecules more strongly by 0.42 eV on average (44%, in 38 cases), and atoms and radicals by 0.45 eV (12%, in 17). rev-vdW-DF2 did so by 21% and 13%. In 70 random cases, two searches that were at least as thorough as this one differed by over 0.05 eV in five (by up to 1.2 eV, or about 50%), and in a sixth only one of them found a minimum with the molecule whole. So a lower structure is missed in a few per cent or more. In 25 cases, 1.3 to 2 times the area moved the energy by 0.02 eV on average (1%), and 0.19 at most. On ten metallic faces two more held layers moved CO's and O's energies by 0.06 eV on average (2%), and by 0.13 at most.", "notes": ["θ-TaN has the structure of WC, and isn't the usual hexagonal phase, ε. Barrier films are mostly cubic or amorphous. The full, ordered layer is an idealised ending."], "adsorption_energy_eV": {"r²SCAN+rVV10": -0.23, "rev-vdW-DF2": -0.21, "vdW-DF2": -0.22}, "agreement": "The 3 functionals agree on the sign. They span 0.02 eV, or 9% of r²SCAN+rVV10's value.", "in_r²SCAN+rVV10": {"geometry": {"about": "A bond here is a distance within 0.4 Å of the sum of two covalent radii, or 0.3 Å with H.", "binding": "No atom of it is within bonding distance of the surface, and it has no ordinary hydrogen bond.", "pair_that_comes_nearest_to_a_bond_ang": {"adsorbate As to surface H": 2.87}, "height_of_its_lowest_As_over_the_outermost_N_ang": 3.34, "its_most_changed_bonds_free_and_adsorbed_ang": {"As–H": [[1.516, 1.52], [1.516, 1.518], [1.516, 1.518]]}, "largest_move_in_the_slab_but_for_H_ang": {"N": 0.01}, "shortest_distance_to_its_periodic_images_ang": 8.33}, "parts_of_the_energy_eV": {"straining_the_slab": 0.0, "straining_the_adsorbate": 0.0, "joining_the_two_in_those_shapes": -0.23}, "rVV10's_term_within_the_whole_eV": -0.16, "bader_charges_e": {"net_on_the_adsorbate's_atoms": 0.0}, "dipole_of_the_free_adsorbate_debye": 0.24, "work_function_clean_and_covered_eV": [2.97, 3.0], "vibrations": {"about": "Harmonic and unscaled. The slab is fixed. Modes against the surface are rough, and those under 100 cm⁻¹ aren't listed.", "free_per_cm": [2204, 2204, 2187, 1021, 1020, 929], "adsorbed_per_cm": [2189, 2186, 2168, 1014, 1010, 922, 168, 133], "change_of_zero_point_energy_on_adsorption_eV": 0.02}, "structure": {"about": "In Å, from the slab's nearest atom, with z along the outward normal.", "cell_ang": [[10.15, 0.0, 0.0], [-5.075, 8.79, 0.0], [0.0, 0.0, 28.0]], "adsorbate": ["As 0.92 1.59 2.33", "H -0.49 1.32 1.86", "H 1.39 0.22 1.85", "H 0.62 1.05 3.72"], "nearest_atoms_of_the_slab": ["H 0.00 0.00 0.00", "H 2.60 1.53 0.00", "H 0.02 3.01 0.00", "H 2.56 -1.43 0.01", "H -2.52 1.51 0.01", "N 0.02 0.03 -1.01", "N 2.56 1.50 -1.01", "N 0.02 2.97 -1.01", "N 2.56 -1.43 -1.00", "N -2.52 1.50 -1.00", "H 0.02 -2.89 0.00", "H -2.51 -1.43 0.00"]}}, "as_the_other_functionals_relaxed_it": {"rev-vdW-DF2": {"lattice_longer_by_percent": 0.3, "distance_from_its_As_to_H_ang": 2.92}, "vdW-DF2": {"lattice_longer_by_percent": 2.7, "distance_from_its_As_to_H_ang": 3.02}}, "orbital_levels_from_the_vacuum_eV": {"about": "An empty level within 1.2 eV of the vacuum is left out.", "r²SCAN+rVV10": {"free_adsorbate": {"highest_filled": -7.06}}}, "runs_below": "They are those on the slab with its adsorbate, and any that ran out of memory. The references' had like inputs, and are left out with their warnings. The first steps were stopped after six on purpose, which the DFT code can call a failure.", "run_times": ["relaxations with a learned potential, and not DFT (112 atoms): 15 s on one shared H100.", "search for poses with the learned potential PET-MAD-S 1.6.0 and D3 (112 atoms): 1,229 s on 16 vCPUs (AMD EPYC).", "r²SCAN+rVV10 first steps from several poses in the DFT code, 3 runs (112 atoms): 454 to 2,176 s each on 8 vCPUs (AMD EPYC, Intel Xeon).", "r²SCAN+rVV10 relaxation, 2 runs (112 atoms): 99 to 401 s each on 8 vCPUs (AMD EPYC, Intel Xeon).", "r²SCAN+rVV10 forces at displaced structures, for vibrations, in the DFT code (112 atoms): 1,931 s on 8 vCPUs (AMD EPYC).", "run in the DFT code that needed more memory, 2 runs: 1,082 to 1,270 s each on 8 vCPUs (AMD EPYC, Intel Xeon).", "r²SCAN+rVV10 single point (112 atoms): 369 s on 16 vCPUs (AMD EPYC).", "r²SCAN+rVV10 single point, 2 runs (112 atoms): 665 to 716 s each on 8 vCPUs (AMD EPYC, Intel Xeon).", "rev-vdW-DF2 relaxation (112 atoms): 229 s on 8 vCPUs (AMD EPYC).", "rev-vdW-DF2 single point (112 atoms): 244 s on 8 vCPUs (Intel Xeon).", "vdW-DF2 relaxation (112 atoms): 712 s on 8 vCPUs (Intel Xeon).", "vdW-DF2 single point (112 atoms): 817 s on 8 vCPUs (Intel Xeon)."]}